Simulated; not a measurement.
{"formula": "Y2Cu2O2SeS", "space_group": "P4mm", "property": "spin–orbit splittings at the band edges", "method": {"name": "r²SCAN with spin–orbit coupling", "program": "dft", "known_error": "In our tests on 11 semiconductors with no atom heavier than tellurium, r²SCAN's split-off energies were typically 5% under the measured ones (in Carrier and Wei, arXiv:cond-mat/0403409), while its gaps are usually too narrow, and its spin splittings have had only one test against measurement (Sakano et al., arXiv:1205.3005)."}, "notes": ["The bands, and so the gap, were made self-consistent with spin–orbit coupling, with no atom moved.", "The remaining notes are on the crystal's structure and ground state.", "r²SCAN puts Cu's and Ag's filled d levels too high, so such a compound's gap is typically 0.6 to 1.1 eV too narrow, and can close."], "values": {"r²SCAN_gap_without_the_coupling_eV": 1.86, "r²SCAN_gap_with_the_coupling_eV": 1.83, "valence_top_at": "Γ", "conduction_bottom_at": "Γ", "valence_spin_splitting_meV": 0, "valence_spin_splitting_coefficient_α_eV_Å": "under 0.05", "conduction_spin_splitting_meV": 0, "conduction_spin_splitting_coefficient_α_eV_Å": "under 0.05"}, "structure": {"cell": {"a": 3.842, "c": 8.544}, "sites": [["Y", "1a", 0, 0, 0], ["Y", "1b", 0.5, 0.5, 0.2635], ["Cu", "2c", 0.5, 0, 0.6544], ["O", "2c", 0.5, 0, 0.1316], ["Se", "1a", 0, 0, 0.46], ["S", "1b", 0.5, 0.5, 0.8146]], "relaxed_in": "r²SCAN", "starting_structure": "a calculated one from the Open Quantum Materials Database"}, "ground_state": {"method": "r²SCAN", "program": "dft", "energy_above_hull_meV_per_atom": 42, "magnetic_order": "none"}, "notes_on_the_results": {"notes": ["Without the coupling, neither edge is a threefold level that lies clear of the other bands, so no split-off energy is given.", "Spins at the valence edge: the band's two branches lie within 1 meV of each other. Near Γ they have no splitting that is linear in k, or one with a coefficient under 0.05 eV Å. The fit gives about 0.016, which is too small to be resolved here.", "Spins at the conduction edge: the band's two branches lie within 1 meV of each other. Near Γ they have no splitting that is linear in k, or one with a coefficient under 0.05 eV Å. The fit gives about 0.035, which is too small to be resolved here."]}, "run_times": {"this_property": ["r²SCAN+SOC single point with band energies (8 atoms, 72 k-points, with a search for the band edges over many further k-points): 22 s on 16 vCPUs (AMD EPYC)."]}}